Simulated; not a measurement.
{"formula": "Ti2Rh5Al", "space_group": "Pbam", "property": "relaxed structure and formation energy", "method": {"name": "r²SCAN", "program": "dft", "known_error": "On alloys and other crystals with few anions or none in our tests, it missed measured formation enthalpies by 0.05 eV per atom and volumes by 1.5% on average. Its competing phases and elements may have used any of our builds. Put on one zero, their energies agreed within 0.13 meV per atom in nine of ten, but about one magnetic run in fifty ended in another state."}, "notes": ["The hull is built from a list of measured and predicted phases of these elements, in the same method. Most of those were relaxed by a learned potential and then loosely by DFT, which in a few left the potential's cell as it was.", "In our tests the cohesive energies of 22 transition metals missed by 0.4 eV per atom on average, and a compound carries its elements' errors in proportion.", "The states at the Fermi level are averaged over about 0.1 eV.", "A label such as Rh1 counts that element's sites, in the structure's order.", "The formation energy is relative to ω-Ti (lower in r²SCAN than its usual form), fcc Rh and fcc Al.", "Our list of phases has no other structure of this formula, so none was compared."], "structure": {"cell": {"a": 5.338, "b": 10.499, "c": 3.977}, "sites": [["Ti", "4g", 0.177, 0.1394, 0], ["Rh", "2b", 0, 0, 0.5], ["Rh", "4g", 0.1893, 0.39, 0], ["Rh", "4h", 0.0763, 0.7442, 0.5], ["Al", "2d", 0, 0.5, 0.5]], "relaxed_in": "r²SCAN", "before_relaxation": {"source": "a calculated one from the Alexandria database", "space_group": "Pbam", "cell": {"a": 5.384, "b": 10.591, "c": 4.004}, "sites": [["Ti", "4g", 0.1759, 0.1396, 0], ["Rh", "2b", 0, 0, 0.5], ["Rh", "4g", 0.1888, 0.3904, 0], ["Rh", "4h", 0.0768, 0.7442, 0.5], ["Al", "2d", 0, 0.5, 0.5]]}}, "values": {"formation_energy_eV_per_atom": -0.91, "energy_above_hull_meV_per_atom": 0, "cohesive_energy_eV_per_atom": 5.93, "band_gap_eV": 0.0, "states_at_fermi_level_per_eV_per_atom": 0.54, "unenhanced_sommerfeld_coefficient_mJ_per_K2_per_mol_of_atoms": 1.27, "density_g_per_cm3": 9.49, "volume_Å3_per_atom": 13.93, "magnetic_order": "none", "dimensions_of_bonding": 3, "is_polar": false, "nearest_neighbours_Å": {"Rh–Al": 2.51, "Ti–Rh": 2.62}, "neighbours": {"Ti": "10 Rh at 2.62 to 2.75 Å and 2 Al at 3.01 Å [cuboctahedron]", "Rh1": "4 Ti at 2.64 Å, 2 Al at 2.67 Å and 6 Rh (2 at 2.72 and 4 at 2.84 Å) [cuboctahedron]", "Rh2": "2 Al at 2.51 Å, 4 Ti at 2.62 to 2.75 Å and 7 Rh at 2.80 to 3.07 Å", "Rh3": "1 Al at 2.60 Å, 4 Ti (2 at 2.63 and 2 at 2.70 Å) and 7 Rh at 2.67 to 2.82 Å [cuboctahedron]", "Al": "8 Rh (4 at 2.51, 2 at 2.60 and 2 at 2.67 Å) and 4 Ti at 3.01 Å [distorted cuboctahedron]"}, "shortest_distances_of_other_pairs_Å": {"Ti–Ti": 3.48, "Al–Al": 3.98}, "lowest_mixture_of_other_formulas": [{"formula": "TiRh2", "space_group": "Pnma", "share_of_atoms": 0.75, "formation_energy_eV_per_atom": -0.785, "structure_is_from": "OQMD"}, {"formula": "RhAl", "space_group": "Pm-3m", "share_of_atoms": 0.25, "formation_energy_eV_per_atom": -1.167, "structure_is_from": "the Materials Project"}], "energy_above_that_mixture_meV_per_atom": -29}, "notes_on_the_results": {"notes": ["DFT reaches this structure both by itself and after a learned potential has taken the relaxation's first steps. No distortion of lower symmetry was looked for, except any that an order of spins or orbitals brings, so the crystal may be unstable against one.", "No lower state came from starting with parallel spins."]}, "run_times": {"relaxation_and_ground_state": ["The learned potential PET-MAD, first guess at the structure, which DFT may not use (16 atoms): 17 s on 4 vCPUs (AMD EPYC).", "r²SCAN single point, 4 runs (16 atoms): from 8 s (168 k-points, light settings) to 50 s (420 k-points) on 4 vCPUs, summing to 91 s.", "r²SCAN single point, 2 runs (16 atoms, spin-polarised): 5 s (48 k-points) and 11 s (168 k-points, light settings) on 16 vCPUs (AMD EPYC).", "r²SCAN relaxation, 2 runs (16 atoms): 17 s (64 k-points, 5 steps) and 41 s (180 k-points, 7 steps) on 4 vCPUs (Intel Xeon 6975P-C).", "r²SCAN single point with band energies (16 atoms, 192 k-points, bands at 197 k-points): 11 s on 16 vCPUs (AMD EPYC).", "Together these used 18 vCPU-minutes."]}}